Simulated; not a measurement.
{"formula": "SrRh2(SeO3)4", "space_group": "P2/m", "property": "spin–orbit splittings at the band edges", "method": {"name": "r²SCAN with spin–orbit coupling", "program": "dft", "known_error": "In our tests on 11 semiconductors with no atom heavier than tellurium, r²SCAN's split-off energies were typically 5% under the measured ones (in Carrier and Wei, arXiv:cond-mat/0403409), while its gaps are usually too narrow, and its spin splittings have had only one test against measurement (Sakano et al., arXiv:1205.3005)."}, "notes": ["The bands, and so the gap, were made self-consistent with spin–orbit coupling, with no atom moved.", "The crystal has an inversion, which with time reversal keeps every level twofold, so no band's spins are split.", "Coordinates of k are in the reciprocal axes of the conventional cell.", "The remaining notes are on the crystal's structure and ground state.", "In our tests on compounds of Rh, Ir, Pd, Pt or Au with oxygen or a halogen, the gap in r²SCAN was typically 30 to 50% narrower than HSE06's, which may itself be too wide."], "structure": {"cell": {"a": 7.026, "b": 5.383, "c": 7.021, "beta": 91.63}, "sites": [["Sr", "1a", 0, 0, 0], ["Rh", "1c", 0, 0, 0.5], ["Rh", "1e", 0.5, 0.5, 0], ["Se", "2m", 0.4176, 0, 0.7746], ["Se", "2n", 0.213, 0.5, 0.3995], ["O", "2m", 0.2829, 0, 0.5702], ["O", "2n", 0.4144, 0.5, 0.2734], ["O", "4o", 0.0785, 0.2587, 0.3026], ["O", "4o", 0.314, 0.2335, 0.9071]], "relaxed_in": "r²SCAN", "starting_structure": "a guess, made by putting other elements into another crystal's structure, and relaxing or resizing it with learned potentials"}, "values": {"r²SCAN_gap_without_the_coupling_eV": 1.72, "r²SCAN_gap_with_the_coupling_eV": 1.72, "valence_top_at": "zone-boundary point k = (0, 0.5, 0.5)", "conduction_bottom_at": "Γ", "valence_spin_splitting_meV": 0, "valence_spin_splitting_coefficient_α_eV_Å": 0, "conduction_spin_splitting_meV": 0, "conduction_spin_splitting_coefficient_α_eV_Å": 0}, "ground_state": {"method": "r²SCAN", "program": "dft", "energy_above_hull_meV_per_atom": 0, "magnetic_order": "none"}, "notes_on_the_results": {"notes": ["Without the coupling, neither edge is a threefold level that lies clear of the other bands, so no split-off energy is given."]}, "run_times": {"this_property": ["r²SCAN+SOC single point with band energies (19 atoms, 48 k-points, with a search for the band edges over many further k-points): 22 s on 16 vCPUs (AMD EPYC)."]}}